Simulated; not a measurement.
{"step": "CH3NH* → CH2NH* + H*", "face": "hexagonal MoSi₂(10-11)", "about": "Part of a network of reactions for the thermal atomic layer deposition of MoSi2 on itself. The slab was cut from the crystal at rev-vdW-DF2's lattice (a = 4.612, c = 6.600 Å), and is 6.8 Å thick, with its lowest 45% of atoms held and Si outermost. In rev-vdW-DF2 it had the lowest surface energy, by only 0.7%, of 24 endings of 6 low-index faces that aren't polar, each in its smallest cell, at chemical potentials midway between those of the film's equilibria with its two neighbouring solids. In rev-vdW-DF2's tests of this slab with Cl, CO and an adatom, a finer k-mesh than the energies' moved an energy of adsorption by up to 0.02 eV (1.5%), a wider cell (where the site was the same) by 0.02 eV (1.3%), and more held layers by 0.03 eV (2.0%), where the percentages are of those energies' mean size. The solid MoSi2 of a cycle's reactions is the usual form, against which this one's static energy is +0.028 eV an atom in rev-vdW-DF2. The film is taken to be this form of the crystal, though it may grow in another, or be amorphous.", "method": "Plane-wave PAW DFT in our DFT code. rev-vdW-DF2 made the structures and vibrations, from starts that learned potentials proposed, and r²SCAN+rVV10, optB88-vdW and RPBE are single points on those structures. optB88-vdW is close kin to rev-vdW-DF2, so their agreement shows little, and RPBE has no dispersion, so it binds large fragments too weakly. A star marks what is adsorbed. Each fragment is alone in its cell on a clean face, where a film that grows is crowded and rough. Energies are electronic, with no zero-point energy unless they say so. The slab is Mo18Si42, with its lowest 27 atoms held, in a cell of 1.07 nm² by 22.5 Å, with a dipole correction. Its k-mesh is 2×2 shifted for structures and 3×3 for energies, which are extrapolated from a Gaussian smearing of 0.2 eV. Each energy had a search for lower electronic states. rev-vdW-DF2's also tested for a magnet, and the other methods have spin only where it found one. Wavenumbers are with the slab held still, so by the reduced mass the stretch of a bond to one of its atoms is too low, by up to about half where that atom is much the lighter. Reactants and products are each at their lowest found, and apart, from runs that aren't among those timed here. Atoms count as bonded within 1.22 times the sum of their covalent radii plus 0.1 Å, and hollows of different stacking aren't told apart.", "search": "The learned potential PET-MAD began 18 scans and 40 guesses with the bonds half made, and refined the lowest, which it also tried at 24 other places. Another learned potential climbed from 32 copies of the lowest tops. DFT tried 3 of the lowest paths, and a lower one may exist. Moves between sites and conformers are taken to be faster than the step. One calculator jumped between all these structures, which is the likely cause of any warning on its trajectory's energy.", "known_errors": ["Against 15 barriers of small molecules on Ru, Rh, Ir and NiAl, derived from measurements (three are those of functionals that match molecular beams, one of them RPBE), the mean absolute error was 0.41 eV (46% of the mean size) in rev-vdW-DF2, 0.50 (55%) in r²SCAN+rVV10, 0.35 (39%) in optB88-vdW and 0.16 (18%) in RPBE. On average rev-vdW-DF2 put the 7 from the gas 0.56 eV (77%) too low, the 5 splittings on the surface 0.29 eV (31%) too low and the 3 recombinations 0.28 eV (22%) too high. In rev-vdW-DF2, 29 differences between them of over 0.2 eV (0.87 on average) were 58% off, and 86% had the right sign. So rev-vdW-DF2 missed our pass mark (0.2 eV and 25%, with differences under 50% off and 85% right in sign). RPBE met it. Trends between faces are barely tested. No measured case had a halogen, a precursor or a large ligand, or was on Mo or a silicide.", "A random 162 steps were searched again on PET-MAD alone, about three times as hard and from another seed. In rev-vdW-DF2 its top was over 0.1 eV lower (about 14% of a typical barrier) in 24, and that much higher in 11. Only 10 of the lower ones were converged saddles that lead to the products, and those were at most 0.5 eV lower.", "As a test of the program alone, VASP made r²SCAN+rVV10 single points on the same structures for 1099 steps of smaller fragments without spin. Its barriers differed from our DFT code's by a mean 0.004 eV (0.6% of their mean size), and by at most 0.03."], "outcome": "The top is a saddle that was converged on DFT's forces, with a negative curvature along its mode. DFT relaxations from its two sides gave the structures before and after it. Those could stop at 0.05 eV/Å, so either may be a shelf and no true minimum.", "top_above_the_reactants_eV": {"rev-vdW-DF2": 1.38, "r²SCAN+rVV10": 1.42, "optB88-vdW": 1.46, "RPBE": 1.57, "range": "0.19 eV, 13% of their mean size (0.08 eV without RPBE)"}, "reaction_energy_eV": {"rev-vdW-DF2": 0.18, "r²SCAN+rVV10": 0.13, "optB88-vdW": 0.2, "RPBE": 0.31, "range": "0.18 eV, 88% of their mean size (0.07 eV without RPBE)", "signs": "agree"}, "rates": {"about": "By transition-state theory, at kT/h over the highest in free energy of the top and the two sides, with no tunnelling, diffusion or count of equivalent paths. Where two fragments meet, a constant is per site, and is to be multiplied by both coverages. The adsorbate's atoms vibrate harmonically on a rigid slab, with imaginary modes and those under 50 cm⁻¹ raised to that, which understates the entropy of what is loosely bound.", "°C": [200, 300, 400], "forward": {"rev-vdW-DF2_zero_point_change_to_the_top_eV": -0.18, "rev-vdW-DF2_prefactor_over_the_top_at_300_°C_per_s": "3.1e+12", "log10_rate_constant_per_s": {"rev-vdW-DF2": [-0.4, 1.9, 3.5], "r²SCAN+rVV10": [-0.8, 1.6, 3.2], "optB88-vdW": [-1.3, 1.2, 2.9], "RPBE": [-2.4, 0.2, 2.1], "range": [2.0, 1.7, 1.4], "range_without_RPBE": [0.9, 0.7, 0.6]}}, "backward": {"rev-vdW-DF2_zero_point_change_to_the_top_eV": -0.05, "rev-vdW-DF2_prefactor_over_the_top_at_300_°C_per_s": "1.3e+13", "log10_rate_constant_per_s": {"rev-vdW-DF2": [0.8, 3.0, 4.6], "r²SCAN+rVV10": [-0.1, 2.2, 3.9], "optB88-vdW": [0.2, 2.5, 4.1], "RPBE": [0.1, 2.4, 4.1], "range": [0.9, 0.8, 0.7], "range_without_RPBE": [0.9, 0.8, 0.7]}}}, "in_rev-vdW-DF2": {"apart": {"CH3NH*": "N to 1 Mo and 1 Si", "CH2NH*": "C to 1 Si; N to 1 Mo and 1 Si", "H*": "H to 1 Mo and 1 Si"}, "along_the_path": {"before": {"eV_against_the_top_on_the_structures_mesh": -1.37, "parting_C1–H3_Å": 1.1, "bonded": "N to 1 Mo and 1 Si"}, "top": {"eV_against_the_top_on_the_structures_mesh": 0.0, "parting_C1–H3_Å": 1.7, "bonded": "C to 1 Mo; H to 1 Mo and 1 Si; N to 1 Mo and 1 Si"}, "after": {"eV_against_the_top_on_the_structures_mesh": -0.3, "parting_C1–H3_Å": 2.32, "bonded": "C to 1 Mo; H to 1 Mo and 1 Si; N to 1 Mo and 1 Si"}}, "at_the_top": {"bonds_to_the_slab_Å": {"C1–Mo(s)": [2.4], "H3–Si(s)": [1.74], "H3–Mo(s)": [1.86], "N5–Si(s)": [1.85], "N5–Mo(s)": [2.28]}, "own_bonds_Å": {"C1–H2": 1.09, "C1–H4": 1.09, "C1–N5": 1.38, "N5–H6": 1.03}, "bader_charge_e": -0.93, "bader_charges_e": {"C1": 0.3, "H2": 0.06, "H3": -0.33, "H4": 0.07, "N5": -1.43, "H6": 0.39}, "work_function_eV": {"clean": 5.07, "with_it": 4.36}, "d_band_centre_of_the_bonded_atoms_when_clean_eV": -0.1, "largest_move_of_a_slab_atom_Å": 0.64, "wavenumbers_cm-1": "457i 160 295 300 436 466 627 768 854 1059 1109 1196 1293 1332 1430 2996 3099 3205", "structure_Å": "C1 0.00 0.00 1.28; H2 0.84 -0.14 1.97; H3 1.08 0.96 0.39; H4 -0.74 0.74 1.59; N5 -0.48 -1.14 0.67; H6 0.11 -1.98 0.81; Mo(s) 0.48 -0.03 -1.07; Si(s) 1.60 2.59 0.09; Si(s) -2.20 -1.52 0.11"}}, "run_times": ["a search for a fragment's poses with the learned potential PET-MAD (66 atoms): 175 s on 16 vCPUs (Intel Xeon).", "a search for a step's saddles with the learned potential PET-MAD (66 atoms): 373 s on 16 vCPUs (Intel Xeon).", "rev-vdW-DF2 search for a saddle and its ends in our DFT code, with the learned potential PET-MAD choosing the steps, 2 runs (66 atoms): 250 to 367 s each on 16 vCPUs (AMD EPYC).", "rev-vdW-DF2 relaxation of a slab in our DFT code (60 atoms): 35 s on 16 vCPUs (Intel Xeon).", "rev-vdW-DF2 single point on a slab in our DFT code, with a search for lower electronic states, 3 runs (60 to 66 atoms): 17 to 433 s each on 16 vCPUs (AMD EPYC, Intel Xeon).", "r²SCAN+rVV10 single point on a slab in our DFT code, with a search for lower electronic states, 2 runs (60 to 66 atoms): 61 to 74 s each on 16 vCPUs (AMD EPYC).", "optB88-vdW single point on a slab in our DFT code, with a search for lower electronic states, 2 runs (60 to 66 atoms): 68 to 101 s each on 16 vCPUs (Intel Xeon).", "RPBE single point on a slab in our DFT code, with a search for lower electronic states, 2 runs (60 to 66 atoms): 16 to 34 s each on 16 vCPUs (AMD EPYC, Intel Xeon).", "searches for saddles and their ends with a learned potential, and not DFT (66 atoms): 23 s on one shared H100.", "rev-vdW-DF2 force constants of an adsorbate by finite differences in our DFT code (66 atoms): 382 s on 16 vCPUs (Intel Xeon)."]}